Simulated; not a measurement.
{"property": "capture of carriers at a defect's level", "host": "Hf₀.₅Zr₀.₅O₂ in hafnia's polar orthorhombic form, with Hf and Zr in alternate (001) planes", "formula": "HfZrO4", "space_group": "Pc", "defect": "Sc on a site of Hf next to Y on a site of Hf", "symbol": "Sc_Hf–Y_Hf", "level": "(+2/+1)", "series": ["Capture at the levels of Sc_Hf–Y_Hf in Hf₀.₅Zr₀.₅O₂ in hafnia's polar orthorhombic form, with Hf and Zr in alternate (001) planes", "Capture at the (+2/+1) level of Sc_Hf in Hf₀.₅Zr₀.₅O₂ in hafnia's polar orthorhombic form, with Hf and Zr in alternate (001) planes, alone and with a neighbouring defect", "Capture at the (+2/+1) level of Y_Hf in Hf₀.₅Zr₀.₅O₂ in hafnia's polar orthorhombic form, with Hf and Zr in alternate (001) planes, alone and with a neighbouring defect"], "method": "Every value is calculated by DFT, and not measured, in our plane-wave PAW DFT code. Each is under its method's name: the screened hybrid HSE06; DD-r²SCAN, which is r²SCAN with a share of 1/ε∞ = 0.205 of unscreened exact exchange; the middle-range hybrid HISS; or plain r²SCAN, whose gap is too narrow. The cell has 144 sites, on r²SCAN's lattice, with one mean-value k-point and smooth cutoffs centred on 510 eV (HSE06 and HISS) and 540 eV (DD-r²SCAN and r²SCAN). Each charge's start came from a search of many sites, shapes and spins in r²SCAN and HSE06, on an earlier build. HSE06 relaxed those starts. To find two states that a downhill path joins, one charge's structure is then given the other charge and relaxed. Each method relaxed both states at those spins, and followed each along the line through the minima, with closed shells kept unpolarised. Lower electronic states were searched for at both minima's structures, and not at the other points. The points take a looser SCF tolerance than the default, which moved a test's energy by under 0.2 meV. Where the carrier leaves its orbital on the defect, the difference of the two curves is extended as a straight line. Levels have Kumagai and Oba's correction (Phys. Rev. B 89, 195205), and count from that method's own band edges. The ions beyond the cell are added, as a second vibration that a point charge displaces, to the relaxation energies, Huang–Rhys factors, light, barriers and cross-sections. Cross-sections follow Alkauskas, Yan and Van de Walle (Phys. Rev. B 90, 075202), on each method's anharmonic curves. All take HSE06's electron–phonon coupling with the bands within 26 meV of the edge, uncorrected for the cell's charge, and a point charge's Sommerfeld factor at HSE06's harmonic mean mass. That analysis is by our own code. There is no spin–orbit coupling, dispersion term, vibrational entropy or narrowing of the gap by vibrations.", "lab_check": {"result": "This kind missed most of the marks that were set before it was compared with measurements. Only its levels passed. The figures are HSE06's, mostly for Si, Ge and GaN, and no gate oxide or silicon nitride was checked.", "levels": "Passed in HSE06 and DD-r²SCAN, and missed in the other two. 55 of 57 were found, and missed by 0.13 eV on average (10% of the gap), and by up to 0.67. DD-r²SCAN's missed by 0.13, HISS's by 0.18 and r²SCAN's by 0.28. Differences within a host missed by 0.14 eV, which is 90% of their mean size, though those over 0.2 eV had the right sign in 93% of pairs. The only three in oxides (Ga₂O₃ and ZnO) were all about 0.4 eV too shallow (34 to 71% of their depth). HSE06's gaps of GaN and AlN are 8% too narrow, and the other hybrids' 5 to 16% too wide. Oxides' gaps may be further off.", "relaxation_energies": "Missed. 20 were too large by 0.17 eV on average (53% of the measured mean), as an offset and not a factor, and the other hybrids' were larger still. In GaN about 0.07 eV of that comes from how the measured ones are defined. Changes within a host were good to 28%, and those over 0.1 eV had the right sign in 96% of pairs. Ten phonon energies were 37% too low, largely as they leave out the ions beyond the cell.", "light": "Missed. All 16 energies were too low, by 0.45 eV on average (17%; DD-r²SCAN's missed by 12% and HISS's by 11%) and by up to 1.3 in ZnO, though changes over 0.2 eV within a host all had the right sign. Ten widths in GaN were within 11% on average, but their order was unreliable.", "cross_sections": "Missed badly. 30 of 44 got a value. The 16 that release under three times their relaxation energy were off by a median factor of 10, and by up to 10⁵. The other 14 were off by a median factor of about 6,000, and by up to 10¹⁰ or more, nearly all too low, as were all 7 at attractive centres.", "barriers": "Missed. The cross-sections' own had a value for only 11, which missed by 0.02 eV on average, or as much as their size. Of the 16 classical barriers on the curves, 8 were under 0.1 eV, and the rest were 0.12 to 2.3 eV. So a high barrier or a small cross-section here doesn't show that the real capture is slow."}, "known_error": "A random sample, of 69 levels of 25 defects, was repeated in HSE06 in a cell about twice as large, at one k-point. In gaps over 2 eV the levels moved by 0.3% of the gap on average, the relaxation energies by 1.5% of their mean and the barriers by 5% of theirs. In narrower gaps those were 1.3%, 7% and 27%, the last mostly in a few cases. Cross-sections typically moved under twofold, but at worst by over 10⁵ (in Ge). By the later, fuller set of those repeats, about one in nine distances between the minima, and one in seven Huang–Rhys factors, moved by 10% or more. Searching 26 crossings in all coordinates changed their barriers by about 20% of their mean, and lowered 5 by over 0.1 eV. In a small cell, VASP's HSE06 repeated 172 sums of the two relaxation energies to 0.3% of their mean in the wider gaps, and to 0.5% in the narrower. In one more it ended in another electronic state, and was 55% higher. A barrier that rests on an extended curve is rough. Searching 61 defects again, with three times the random moves, found a lower state at 7 of their 183 stable charges (4%).", "definitions": "Q is the mass-weighted distance along the straight line from the higher charge's minimum (x = 0) to the lower's (x = 1). A charge's relaxation energy is its energy at the other's structure above its own minimum. Its phonon energy is from the cell's curvature along Q about that minimum, and its Huang–Rhys factor counts the phonons in its relaxation. A barrier on the curves is the least classical energy at which the two states meet, with the carrier at its band's edge. Tunnelling or a crossing off the line can make a real activation energy far lower, and a repulsive centre's field adds to it. Marcus's is (released − λ)²/4λ, for the mean relaxation energy λ, where the two are within twofold. A capture is inverted if it releases more than the final charge's relaxation energy. Light's energies are vertical ones, between the level and that band's edge. They're given where they lie in the gap and both charges keep the carrier on the defect, and don't show that it glows. A width is at half height, for a Gaussian. It takes one vibration along the line for all those in the cell, and so is narrower than they would give wherever soft and stiff ones both take part. A cross-section is for direct capture by many phonons alone, into one final structure, and is the coefficient over √(3kT/m), with the density-of-states mass. It leaves out capture through excited or hydrogen-like states, other vibrations, Auger capture and light, so a real one can be far larger. The carrier is taken to be in its band, though many oxides trap holes by themselves. A host's atom between the sites, with an empty site beside it, has sometimes just swung aside by about 1 Å, with its bonds whole. A small v is a vacancy.", "notes_with_values_in_HSE06_unless_they_name_another_method": ["In this host HSE06 traps a hole with no defect, about 0.35 eV from its band's edge. So a defect binds one only by as much as its level is deeper than that.", "Some of these results are doubtful; see the notes after them."], "band_gap_eV": {"HSE06": 5.62, "DD-r²SCAN": 6.33, "HISS": 6.49, "r²SCAN": 4.47}, "level_above_valence_band_eV": {"HSE06": 0.44, "DD-r²SCAN": 0.87, "HISS": 1.01, "r²SCAN": -0.2}, "distance_between_the_minima_u½Å": {"HSE06": 2.79, "DD-r²SCAN": 2.77, "HISS": 2.82, "r²SCAN": 2.13}, "longest_move_of_an_atom_Å": {"HSE06": 0.18, "DD-r²SCAN": 0.18, "HISS": 0.19, "r²SCAN": 0.13}, "part_of_each_relaxation_energy_from_ions_beyond_the_cell_eV": 0.29, "states": [{"charge": 2, "net_spin_μB": 2, "structure_in_HSE06": "One Sc lies on a 7-fold site of Hf, with 7 O at 2.04 to 2.32 Å. One Y lies on a 7-fold site of Hf, with 8 O at 2.16 to 3.06 Å. Those two atoms are 3.40 Å apart. Of the host's other atoms, these have drawn together: O–O from 2.72 to 1.46 Å. Of the host's other atoms, these have drawn apart: O–Hf from 2.14 to 3.19 Å.", "relaxation_is_a_rough_one_from_an_extended_curve_in": "HSE06, DD-r²SCAN and r²SCAN", "relaxation_energy_eV": {"HSE06": 1.05, "DD-r²SCAN": 1.22, "HISS": 1.38, "r²SCAN": 0.54}, "phonon_energy_meV": {"HSE06": 31, "DD-r²SCAN": 33, "HISS": 34, "r²SCAN": 25}, "Huang_Rhys_factor": {"HSE06": 28.0, "DD-r²SCAN": 32.0, "HISS": 35.0, "r²SCAN": 13.0}}, {"charge": 1, "net_spin_μB": 1, "structure_in_HSE06": "One Sc lies on a 7-fold site of Hf, with 7 O at 2.09 to 2.46 Å. One Y lies on a 7-fold site of Hf, with 7 O at 2.16 to 2.35 Å. Those two atoms are 3.41 Å apart. Of the host's other atoms, these have drawn together: O–O from 2.72 to 1.46 Å. Of the host's other atoms, these have drawn apart: O–Hf from 2.14 to 3.21 Å.", "relaxation_energy_eV": {"HSE06": 1.32, "DD-r²SCAN": 1.38, "HISS": 1.48, "r²SCAN": 0.82}, "phonon_energy_meV": {"HSE06": 35, "DD-r²SCAN": 36, "HISS": 37, "r²SCAN": 36}, "Huang_Rhys_factor": {"HSE06": 33.0, "DD-r²SCAN": 34.0, "HISS": 36.0, "r²SCAN": 18.0}}], "electron_capture": {"reaction": "Sc_Hf–Y_Hf(+2) + e⁻ → Sc_Hf–Y_Hf(+1)", "centre": "attractive", "energy_released_eV": {"HSE06": 5.18, "DD-r²SCAN": 5.46, "HISS": 5.49, "r²SCAN": 4.66}, "barrier_rests_on_an_extended_curve_in": "HSE06, DD-r²SCAN, HISS and r²SCAN", "barrier_on_the_curves_eV": {"HSE06": "over 2.5", "DD-r²SCAN": "over 2.5", "HISS": "over 2.5", "r²SCAN": "over 2.5"}, "Marcus's_barrier_eV": {"HSE06": "over 2.5", "DD-r²SCAN": "over 2.5", "HISS": "over 2.5", "r²SCAN": "over 2.5"}, "emitted_light_eV": {"HSE06": 3.86, "DD-r²SCAN": 4.08, "HISS": 4.0, "r²SCAN": 3.84}, "its_width_at_0_K_eV": {"HSE06": 0.57, "DD-r²SCAN": 0.58, "HISS": 0.6, "r²SCAN": 0.43}, "doubts_on_the_cross_section": "In HSE06 the capture releases over three times its relaxation energy, where one vibration gives far too little, and other routes usually take over. The coupling along the line is very weak, as it is where symmetry forbids it, so other vibrations, or a band just past the edge, may carry the capture. An attractive centre often captures much faster through its hydrogen-like states.", "direct_multiphonon_cross_section_at_300_K_cm²": {"HSE06": "under 1e-24", "DD-r²SCAN": "under 1e-24", "HISS": "under 1e-24", "r²SCAN": "under 1e-24"}, "in_HSE06": {"coupling_eV_per_u½Å": 0.0039, "coupling_taken_at": "Sc_Hf–Y_Hf(+2)", "Sommerfeld_factor_at_300_K": 18.0}}, "hole_capture": {"reaction": "Sc_Hf–Y_Hf(+1) + h⁺ → Sc_Hf–Y_Hf(+2)", "centre": "repulsive", "energy_released_eV": {"HSE06": 0.44, "DD-r²SCAN": 0.87, "HISS": 1.01, "r²SCAN": -0.2}, "barrier_rests_on_an_extended_curve_in": "DD-r²SCAN and r²SCAN", "barrier_on_the_curves_eV": {"DD-r²SCAN": 0.03, "HISS": 0.03}, "Marcus's_barrier_eV": {"HSE06": 0.12, "DD-r²SCAN": 0.04, "HISS": 0.03, "r²SCAN": 0.28}, "absorbed_light_that_frees_the_carrier_eV": {"HSE06": 1.76, "DD-r²SCAN": 2.25, "HISS": 2.49, "r²SCAN": 0.62}, "direct_multiphonon_cross_section_at_300_K_cm²": {"HSE06": 1e-17, "DD-r²SCAN": 1.8e-16, "HISS": 1.6e-16, "r²SCAN": 5.9e-21}, "its_range_among_the_hybrids_in_decades": 1.3, "in_HSE06": {"coupling_eV_per_u½Å": 0.037, "coupling_taken_at": "Sc_Hf–Y_Hf(+2)", "Sommerfeld_factor_at_300_K": 0.016, "coefficient_at_300_K_cm³_per_s": 7.5e-11, "cross_section_cm²": {"150 K": 7.5e-19, "450 K": 3.8e-17}, "its_activation_energy_near_300_K_eV": 0.09}}, "agreement_between_methods": {"the_level_lies": {"in the gap's lower half": "HSE06, DD-r²SCAN and HISS", "outside the gap": "r²SCAN"}, "the_lower_barrier_on_the_curves_is": {"the hole's": "HSE06, DD-r²SCAN, HISS and r²SCAN"}, "the_electron's_capture_is": {"inverted": "HSE06, DD-r²SCAN, HISS and r²SCAN"}, "the_hole's_capture_is": {"not inverted": "HSE06, DD-r²SCAN, HISS and r²SCAN"}, "range_of_λ_among_the_hybrids_as_percent_of_its_mean": 19}, "atoms_in_HSE06": {"orbital_that_takes_the_carrier": "By Löwdin's projections at x = 0.5 and one k-point, which can make like atoms differ, it has 63% on O8 (mostly p) and 9% on O16 (mostly p), and 4% on the half of the atoms that is furthest from the defect.", "bonds_and_near_distances_that_change_most_Å_from_+2_to_+1": ["O8–Zr2 2.137 → 1.982", "Zr1–O8 2.277 → 2.130", "O10–Sc1 2.315 → 2.458", "Zr2–O17 2.142 → 2.278", "O8–Sc1 2.261 → 2.143", "O15–Zr3 2.315 → 2.429"], "columns": "atom | place at x = 0, in Å from the defect's middle | move to x = 1, in Å | moments at x = 0 and 1, in μB | Bader charges likewise", "about_those_places": "The cell is periodic, and some of these atoms lie nearer to each other, or to the defect's middle, by their images in the next cell than by these places."}, "curves_in_HSE06": {"columns": "x | Q in u½Å | the cell's energy in eV above its own minimum, of Sc_Hf–Y_Hf(+2) | of Sc_Hf–Y_Hf(+1). Brackets mark a point that the curve leaves out, as one charge's electrons are changing their state there or before it, and a dash one that wasn't obtained.", "points": ["-1.69 | -4.70 | 2.604 | –", "-1.24 | -3.47 | 1.404 | –", "-0.82 | -2.29 | 0.603 | –", "-0.40 | -1.13 | 0.146 | (1.233)", "0.00 | 0.00 | 0.000 | 1.034", "0.25 | 0.70 | 0.054 | 0.595", "0.50 | 1.40 | 0.210 | 0.271", "0.75 | 2.09 | 0.443 | 0.069", "1.00 | 2.79 | (0.605) | 0.000", "1.36 | 3.79 | (0.736) | 0.151", "1.71 | 4.76 | (1.173) | 0.615", "2.05 | 5.72 | (1.947) | 1.418", "2.40 | 6.69 | (3.122) | 2.621"]}, "host_crystal": {"primitive_cell_Å": ["0.0000 5.0511 0.0000", "-0.0077 0.0000 5.0781", "5.2654 0.0000 -0.0080"], "supercell_matrix": [[-2, 1, -1], [1, -2, -1], [-1, -2, 1]], "nearest_image_Å": 12.5, "means_over_directions_in_r²SCAN": {"optical_permittivity": 4.88, "static_permittivity": 23.6, "mean_longitudinal_optical_phonon_meV": 83}, "masses_of_one_band_and_valley_in_HSE06": {"electron": {"density_of_states": 1.8, "harmonic_mean": 1.8}, "hole": {"density_of_states": 2.5, "harmonic_mean": 1.7}}}, "notes_on_the_results": {"notes_with_values_in_HSE06_unless_they_name_another_method": ["The search for starts, in HSE06 or r²SCAN, met a state well under its own lowest Sc_Hf–Y_Hf(+2), at this charge or another, in which the host had rearranged further or another defect had formed. That state wasn't taken as a start.", "Sc_Hf–Y_Hf(+1) is never the lowest charge (a negative U), by at least 0.15 eV: +2 and 0 are equal at 0.29 eV from the valence band's edge.", "The search for starts, in HSE06 or r²SCAN, met a state well under its own lowest Sc_Hf–Y_Hf(+1), at this charge or another, in which the host had rearranged further or another defect had formed. That state wasn't taken as a start.", "In r²SCAN the level lies outside the gap, so one of the two charges would give up its carrier to a band.", "With no defect, this host traps two holes in HSE06 as an O–O bond, and this level is little deeper than that, if at all. "]}, "run_times": ["HSE06 relaxation and search for lower electronic states in our DFT code, 3 runs (144 atoms): 34 to 45 s each on one H100.", "HSE06 in our DFT code: both charges' relaxations, the points of both curves, and the searches for lower electronic states (144 atoms): 300 s on one H100.", "HSE06 relaxation of the perfect supercell, and band edges in the primitive cell, in our DFT code (144 atoms): 24 s on one H200.", "HSE06 electron–phonon couplings with the band edges in our DFT code (144 atoms): 190 s on one H100.", "DD-r²SCAN in our DFT code: both charges' relaxations, the points of both curves, and the searches for lower electronic states (144 atoms): 384 s on one H100.", "DD-r²SCAN relaxation of the perfect supercell, and band edges in the primitive cell, in our DFT code (144 atoms): 24 s on one H200.", "HISS in our DFT code: both charges' relaxations, the points of both curves, and the searches for lower electronic states (144 atoms): 392 s on one H100.", "HISS relaxation of the perfect supercell, and band edges in the primitive cell, in our DFT code (144 atoms): 34 s on one H200.", "r²SCAN in our DFT code: both charges' relaxations, the points of both curves, and the searches for lower electronic states (144 atoms): 1,749 s on 32 vCPUs (AMD EPYC 9755).", "r²SCAN relaxation of the perfect supercell, and band edges in the primitive cell, in our DFT code (144 atoms): 17 s on 32 vCPUs (AMD EPYC)."]}